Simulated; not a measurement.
{"formula": "CaPdIn", "space_group": "P-62m", "property": "optical response and colour of a metal", "method": {"name": "r²SCAN", "program": "dft", "known_error": "In our tests on 21 metals, its reflectance near 633 nm missed the measured one by 4 percentage points in the median, but by 19 to 28 in copper, TiN and AuAl₂, and in an earlier test by 38 in VN."}, "notes": ["The spectrum is that of independent particles, without local fields or spin–orbit coupling. The free electrons' damping isn't calculated, but taken as 0.1 eV. The transitions between bands are smeared by 0.1 eV, and their lifetimes, which would smooth peaks and dips, are left out.", "A reflectance is a flat surface's at normal incidence, and the colour is that of its mirror reflection in daylight. They and ε are means over polarisations. The film is free-standing and has that mean ε, and the sunlight is AM1.5G. The sphere is far smaller than the wavelength, and a value for a range is a mean over photon energy. The dip is the lowest clear local minimum from 390 to 750 nm, and its place is only rough.", "The lowest plasmon is taken as the first energy at which ε₁ rises through zero with an ε₂ under 2, or under 5 if that zero is sharp. The strongest peak of energy loss can lie far higher. Over 8 eV ε₁ often grazes zero, so the plasmon can be many eV wide, and another zero could have counted. Its energy hasn't been tested against measurement."], "caution": "The crystal's structure or ground state is in some doubt; see the notes after the results.", "values": {"unscreened_plasma_energy_of_free_electrons_eV": 4.54, "least_unscreened_plasma_energy_over_polarisations_eV": 4.48, "polarisation_of_plasmon_and_onset": "none, as they are those of the mean ε", "lowest_plasmon_eV": 10.75, "interband_onset_eV": null, "reflectance_percent": {"450 nm": 42, "550 nm": 59, "633 nm": 73, "650 nm": 72}, "permittivity_at_633_nm": {"ε1": -12, "ε2": 11}, "dip_in_reflectance": {"wavelength_nm": 450, "reflectance_percent": 42}, "interband_ε2": {"0.5 eV": 76, "0.75 eV": 45, "1 eV": 33, "1.25 eV": 27, "1.5 eV": 19, "2 eV": 9.9, "3 eV": 8.9, "5 eV": 3.8}, "plasmonic_quality_−ε1/ε2_at_633_nm": 1.1, "colour_CIELAB": {"L*": 83, "a*": 5, "b*": 16, "C*": 17}, "sunlight_absorbed_by_an_opaque_piece_percent": 33, "daylight_through_a_10_nm_film_percent": 43, "width_of_hyperbolic_range_eV": 0.0, "absorption_of_a_small_sphere_in_water_um2_per_um3": {"400 to 700 nm": 28, "700 to 1350 nm": 4.9}, "mean_interband_ε2_from_800_to_2500_nm": 37}, "structure": {"cell": {"a": 7.533, "c": 4.124}, "sites": [["Ca", "3f", 0.4085, 0, 0], ["Pd", "1a", 0, 0, 0], ["Pd", "2d", "1/3", "2/3", 0.5], ["In", "3g", 0.7462, 0, 0.5]], "relaxed_in": "r²SCAN", "starting_structure": "a calculated one from the Alexandria database"}, "ground_state": {"method": "r²SCAN", "program": "dft", "energy_above_hull_meV_per_atom": 23, "magnetic_order": "none"}, "notes_on_the_results": {"notes": ["The free electrons' plasma energy is 4.54 eV (4.6 across c and 4.5 along c). With the transitions between bands, the lowest plasmon lies at 10.75 eV, where the mean ε₁ rises through zero and ε₂, with the free electrons' part, is 1.1.", "Up to 8 eV, the mean ε₂ of the transitions between bands has a local peak of 9.5 at 2.9 eV. It is already over 1 at 0.3 eV, the lowest energy that is looked at, so no onset is given. A clear window, in which it stays under 1 just above the plasmon, is looked for only where the plasmon lies under 5 eV.", "At 633 nm, by axis, ε is −14 + 8.1i across c and −8.4 + 18i along c. Depending on the polarisation, it reflects 78% across c and 63% along c, a contrast of 16 points by the unrounded values.", "Between 0.5 and 5 eV, a small sphere of it in water absorbs with its most prominent peak at 2.64 eV, where its cross-section for each volume is 40 μm² per μm³ and ε is −3.1 + 6.6i for the polarisation that absorbs most. By 5 eV that cross-section has risen further, to 107. The sphere's plasmon needs ε₁ near −3.5 and a small ε₂.", "From 7.15 eV to 7.73 eV, ε₁ is negative for one polarisation and positive for another, and that is the widest of several such stretches. But to count as hyperbolic it has to be larger in size than ε₂ in both, and no such range is 0.05 eV wide. Within that stretch it comes nearest at 7.48 eV, where ε is −0.33 + 2.7i across c and 0.27 + 2.9i along c.", "The remaining notes are on the crystal's structure and ground state.", "The crystal lies 23 meV per atom above another structure of this formula, one from the Materials Project in space group Pnma."]}, "run_times": {"this_property": ["r²SCAN single point with independent-particle optics (9 atoms, 396 k-points, 153 bands, k·p interpolation between the k-points): 2.0 min on 4 vCPUs (AMD EPYC)."]}}